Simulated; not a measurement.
{"formula": "CuVP2S6", "space_group": "P1", "property": "Bader charges", "method": {"name": "r²SCAN+rVV10, with Bader's analysis of the density", "program": "our DFT code", "known_error": "In our tests on over 100 crystals, our DFT code's and VASP's mean charges of an element differed by 0.01 e in the median, and by about 0.3 e at most, in perchlorates, where our DFT code's match a calculation with all the electrons."}, "notes": ["Sites are numbered by element in the order of the structure's list, and are given only where an element's atoms differ by 0.05 e or more.", "A Bader charge is not an oxidation state: in a salt it's usually smaller, and in an alloy it also counts how the atoms share the space.", "Our own script averages the atoms' charges, and gives any maximum of the density on a bond between two like atoms of a non-metal or metalloid to those atoms.", "The remaining notes are on the crystal's structure and ground state.", "Without a U, the gap in r²SCAN+rVV10 of a compound with moments on an open d shell can be several times too narrow.", "r²SCAN+rVV10 can choose the wrong magnetic order, or give one to a crystal that really has none."], "caution": "The crystal's structure or ground state is in some doubt; see the notes after the results.", "values": {"mean_charges_e": {"Cu": 0.56, "V": 1.52, "P": 1.19, "S": -0.74}, "charges_of_unlike_sites_e": {"P1": 1.09, "P2": 1.29, "S1": -0.79, "S2": -0.72, "S3": -0.69, "S4": -0.75, "S5": -0.78, "S6": -0.74}, "mean_basin_volumes_Å3": {"Cu": 14.8, "V": 10.3, "P": 11.1, "S": 25.3}}, "structure": {"cell": {"a": 5.961, "b": 6.019, "c": 6.731, "alpha": 81.67, "beta": 73.09, "gamma": 59.56}, "sites": [["Cu", "1a", 0, 0, 0], ["V", "1a", 0.7071, 0.6831, 0.7711], ["P", "1a", 0.3437, 0.3401, 0.9496], ["P", "1a", 0.4522, 0.3355, 0.6113], ["S", "1a", 0.131, 0.3606, 0.5449], ["S", "1a", 0.3557, 0.9927, 0.0442], ["S", "1a", 0.5016, 0.6548, 0.5343], ["S", "1a", 0.6243, 0.3767, 0.0374], ["S", "1a", 0.7949, 0.9993, 0.5304], ["S", "1a", 0.9648, 0.6477, 0.0346]], "relaxed_in": "r²SCAN+rVV10", "starting_structure": "a calculated one from the Materials Project"}, "ground_state": {"method": "r²SCAN+rVV10", "program": "our DFT code", "energy_above_hull_meV_per_atom": 18, "magnetic_order": "ferromagnetic", "kind_of_order_is_decided_in_this_method": false}, "notes_on_the_results": {"notes": ["The remaining notes are on the crystal's structure and ground state.", "The magnetic order is undecided, since the lowest states are too close to rank with confidence.", "The gap depends on the order: in r²SCAN+rVV10 and on the same k-points, another state, with opposed spins and no net moment, has a gap that is 0.08 eV wider."]}, "run_times": {"this_property": ["Our DFT code, r²SCAN+rVV10 single point with Bader charges (10 atoms, 256 k-points, spin-polarised): 72 s on 16 vCPUs (AMD EPYC)."]}}